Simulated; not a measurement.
{"formula": "C5H5NO2", "space_group": "P2_12_12_1", "property": "relaxed structure and formation energy", "method": {"name": "r²SCAN+rVV10", "program": "dft", "known_error": "On molecular and organic crystals with hydrogen in our tests, none with a Hubbard U, it put 14 formation energies 0.1 eV per atom below their measured enthalpies, and made volumes 5% too small, on average. Its competing phases and elements may have used any of our builds. Put on one zero, their energies agreed within 0.13 meV per atom in nine of ten, but about one magnetic run in fifty ended in another state."}, "notes": ["A learned potential took the relaxation's first steps, and DFT finished it. No distortion of lower symmetry was looked for, except any that an order of spins or orbitals brings, so the crystal may be unstable against one.", "The hull is built from a list of measured and predicted phases of these elements, in the same method. Most of those were relaxed by a learned potential and then loosely by DFT, which in a few left the potential's cell as it was.", "The formation energy leaves out zero-point energy, which matters with so much hydrogen, and in our tests those of compounds rich in N–H bonds lay 0.06 to 0.19 eV per atom below their measured enthalpies.", "The cohesive energy is relative to free atoms, and not to free molecules.", "An organic compound can lie far above the hull and still keep, since its bonds change only over high barriers.", "The groups are judged by their atoms' distances, and leave out bonds to metals.", "A label such as C1 counts that element's sites, in the structure's order.", "The formation energy is relative to graphite, H₂ molecules, O₂ molecules and N₂ molecules.", "In a crystal of molecules, the gap in r²SCAN+rVV10 was typically 35 to 45% narrower than by G₀W₀ in our tests."], "caution": "Some of these results are doubtful; see the notes after them.", "values": {"formation_energy_eV_per_atom": -0.386, "energy_above_hull_meV_per_atom": 174, "cohesive_energy_eV_per_atom": 5.06, "band_gap_eV": 3.89, "gap_is_direct": false, "least_direct_gap_eV": 3.91, "density_g_per_cm3": 1.51, "volume_Å3_per_atom": 9.42, "magnetic_order": "none", "covalent_groups_of_non_metals_per_formula_unit": {"C5H5NO2": 1}, "dimensions_of_bonding": 0, "is_polar": false, "nearest_neighbours_Å": {"H–O": 1.02, "H–N": 1.03, "C–H": 1.08, "C–O": 1.28}, "neighbours": {"C1 and C4": "1 H at 1.08 Å and 2 C at 1.36 to 1.42 Å (C–C–C 118 to 120°)", "C2": "1 H at 1.08 Å, 1 N at 1.35 Å and 1 C at 1.36 Å (N–C–C 121°)", "C3": "1 O at 1.32 Å and 2 C at 1.39 and 1.42 Å", "C5": "1 O at 1.28 Å, 1 N at 1.37 Å and 1 C at 1.40 Å", "H1, H3 and H5": "1 C at 1.08 Å", "H2": "1 N at 1.03 Å, facing 1 O at 1.76 Å (N–H···O 166°)", "H4": "1 O at 1.02 Å, facing 1 O at 1.53 Å (O–H···O 177°)", "O1": "1 C at 1.28 Å", "O2": "1 H at 1.02 Å and 1 C at 1.32 Å", "N": "1 H at 1.03 Å and 2 C at 1.35 and 1.37 Å (C–N–C 123°)"}, "lowest_mixture_of_other_formulas": [{"formula": "(NH4)2CO3·H2O", "space_group": "Pnma", "share_of_atoms": 0.654, "formation_energy_eV_per_atom": -0.855, "structure_is_from": "OQMD"}, {"formula": "C", "share_of_atoms": 0.346}], "energy_above_that_mixture_meV_per_atom": 174}, "measured": ["Measured at 298 K: a = 5.339 Å, b = 8.645 Å and c = 11.265 Å (Portalone, Acta Crystallographica E, 2008; COD 2218458). The relaxed volume is 5.8% smaller. In the measured cell, the relaxed fractional coordinates put every atom but H within 0.12 Å of its measured place, and every H within 0.25 Å. A measured place of H is often rough, above all where it was found with X-rays, which hardly see H and put it too near the atom that it is bonded to.", "Measured: volume 10.00 Å³/atom (298 K, diffraction)."], "structure": {"cell": {"a": 5.19, "b": 8.544, "c": 11.049}, "sites": [["C", "4a", 0.0577, 0.182, 0.0975], ["C", "4a", 0.0901, 0.0498, 0.0306], ["C", "4a", 0.1573, 0.6907, 0.3239], ["C", "4a", 0.175, 0.4353, 0.815], ["C", "4a", 0.2145, 0.5705, 0.885], ["H", "4a", 0.0088, 0.4303, 0.756], ["H", "4a", 0.0383, 0.3299, 0.511], ["H", "4a", 0.1927, 0.2781, 0.0918], ["H", "4a", 0.1546, 0.1839, 0.7067], ["H", "4a", 0.2482, 0.0333, 0.968], ["O", "4a", 0.0707, 0.6915, 0.8826], ["O", "4a", 0.1897, 0.8226, 0.2628], ["N", "4a", 0.0784, 0.4296, 0.4621]], "relaxed_in": "r²SCAN+rVV10", "before_relaxation": {"source": "a measured one from the Crystallography Open Database", "space_group": "P2_12_12_1", "cell": {"a": 5.339, "b": 8.645, "c": 11.265}, "sites": [["C", "4a", 0.0428, 0.174, 0.0963], ["C", "4a", 0.0714, 0.0442, 0.0308], ["C", "4a", 0.1652, 0.6825, 0.3256], ["C", "4a", 0.1712, 0.4396, 0.8165], ["C", "4a", 0.2058, 0.5741, 0.8857], ["H", "4a", 0.023, 0.428, 0.763], ["H", "4a", 0.065, 0.337, 0.5], ["H", "4a", 0.161, 0.263, 0.0968], ["H", "4a", 0.167, 0.198, 0.711], ["H", "4a", 0.212, 0.021, 0.9775], ["O", "4a", 0.063, 0.6917, 0.883], ["O", "4a", 0.192, 0.8143, 0.2649], ["N", "4a", 0.0938, 0.4252, 0.4613]]}}, "notes_on_the_results": {"notes": ["Its volume ends 6% smaller than in the measured structure from which it began. The calculation leaves out thermal and zero-point expansion.", "The strongest bonds, judged by their lengths, form separate C₅H₅O₂N groups, and the shortest contact between those is H–O at 1.53 Å. Between atoms other than H it is O–O at 2.55 Å.", "Learned potentials relaxed some other structures of this formula and put them higher, and DFT didn't calculate them, so one may still be lower. The nearest is in space group C2/c, and is estimated to lie about 20 meV per atom higher.", "The relaxed crystal is itself among the listed phases, and the Materials Project or the COD lists a sample in its space group.", "No moments survive from a start with parallel spins.", "The band gap is indirect, from a point near k = (0.44, 0.33, 0) to the zone-boundary point k = (0.5, 0, 0). At their nearest, the two edges' k-points lie 0.25 Å⁻¹ apart. The least direct gap lies at the zone-boundary point k = (0.5, 0, 0). Here k is in the reciprocal axes of the conventional cell."]}, "run_times": {"relaxation_and_ground_state": ["The learned potential PET-MAD, first guess at the structure, which DFT may not use (52 atoms): 20 s on 4 vCPUs (Intel Xeon).", "r²SCAN+rVV10 single point (52 atoms, 24 k-points, spin-polarised): 29 s on 16 vCPUs (Intel Xeon).", "r²SCAN+rVV10 relaxation, 2 runs (52 atoms): 10 s (90 k-points, 2 steps) and 33 s (24 k-points, 13 steps) on 16 vCPUs (AMD EPYC).", "r²SCAN+rVV10 single point with band energies, 3 runs (52 atoms, 24 k-points): from 11 s (bands at 10 k-points) to 34 s (bands at 60 k-points) on 16 vCPUs (Intel Xeon), summing to 60 s.", "Together these used 37 vCPU-minutes."]}}